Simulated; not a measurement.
{"formula": "NiTiTeO6", "space_group": "P-31c", "property": "magnetic ground state among collinear orders", "method": {"name": "r²SCAN+U (U = 2.4 eV on Ni and 1.4 eV on Ti)", "program": "dft", "known_error": "On oxides and halides with a U in our tests, it told rightly whether a magnet has a net moment or is an antiferromagnet in 158 of 184, missed measured ordered moments by 0.3 μB on average, and gave an order to 10 of 11 that really have none. Its competing phases and elements may have used one too. Put on one zero, their energies agreed within 0.13 meV per atom in nine of ten, but about one magnetic run in fifty ended in another state."}, "notes": ["The moments are spins alone, and a site's is that within a sphere whose radius is about 0.4 of its atom's shortest bond.", "The values with spin–orbit coupling rest on a further run, with no atom moved and the spins started along c. All the others leave it out.", "In our tests on oxides of divalent Mn or Ni, the gap in r²SCAN with a U was mostly too narrow, by up to 1.8 eV."], "caution": "Some of these results are doubtful; see the notes after them.", "values": {"magnetic_order": "antiferromagnetic", "kind_of_order_is_decided_in_this_method": true, "net_moment_μB_per_formula_unit": 0.0, "site_moments_μB": {"Ni": [1.76, -1.76]}, "with_spin_orbit": {"sizes_of_spin_moments_μB": {"Ni": 1.75}}, "without_it_on_the_same_k_points": {"sizes_of_spin_moments_μB": {"Ni": 1.76}}, "list_of_orders": [{"order": "the ground state's order (spins opposed in all of the Ni–Ni pairs at 4.42 Å and none at 5.07 Å)", "energy_meV_per_magnetic_atom": -3.9}, {"order": "spins opposed in none of the Ni–Ni pairs at 4.42 Å and 2/3 at 5.07 Å", "energy_meV_per_magnetic_atom": -3.1}, {"order": "spins opposed in half of the Ni–Ni pairs at 4.42 Å and 2/3 at 5.07 Å", "energy_meV_per_magnetic_atom": -2.4}, {"order": "spins opposed in half of the Ni–Ni pairs at 4.42 Å and none at 5.07 Å", "energy_meV_per_magnetic_atom": -2.0}, {"order": "parallel spins", "energy_meV_per_magnetic_atom": 0}]}, "structure": {"cell": {"a": 5.072, "c": 8.847}, "sites": [["Ni", "2b", 0, 0, 0], ["Ti", "2c", "1/3", "2/3", 0.25], ["Te", "2d", "2/3", "1/3", 0.25], ["O", "12i", 0.0059, 0.3554, 0.6324]], "relaxed_in": "r²SCAN+U (U = 2.4 eV on Ni and 1.4 eV on Ti)", "starting_structure": "a calculated one from the Alexandria database"}, "ground_state": {"method": "r²SCAN+U", "program": "dft", "energy_above_hull_meV_per_atom": 56}, "notes_on_the_results": {"notes": ["By their coarse meshes of k-points, the list's energies can be several meV off.", "Spins are opposed in all of the Ni–Ni pairs at 4.42 Å and in none at 5.07 Å. The spins form alternating (001) layers, 4.4 Å apart.", "This is the lowest state found from eight collinear starts. The list's distances and energies, per Ni, are from rougher runs with fewer k-points, on the structure relaxed from parallel spins. With the full k-points, and relaxed only where that promised a gain, this state lies 3.9 meV per Ni below parallel spins. Relaxing this order promised next to no gain, so its structure is the one to which the parallel start relaxed. The list leaves out further states, from −1.7 up."]}}